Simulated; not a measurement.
{"formula": "TiV(PO4)2", "space_group": "P1", "property": "band gap", "method": {"name": "HSE06, without phonons or spin–orbit coupling", "program": "dft", "known_error": "In our tests on seven magnetic oxides of Ti or V, HSE06's gap was 0.9 to 2.2 eV wider than the measured one."}, "notes": ["The least direct gap is taken within one spin.", "HSE06's band edges were sought on its k-mesh, at points where the ground state's bands lie at or near their edges, and where its own levels pointed to a narrower gap. So a place that symmetry doesn't fix is usually taken from those bands, and is only rough.", "HSE06 can hold up moments and open a false gap in a compound that is really a metal, as many with one d electron or a mixed valence are.", "Coordinates of k are in the reciprocal axes of the conventional cell.", "The remaining notes are on the crystal's structure and ground state.", "r²SCAN+U can choose the wrong magnetic order, or give one to a crystal that really has none.", "With a U, an order of the d orbitals can distort a crystal far more than it really does."], "caution": "The crystal's structure or ground state is in some doubt; see the notes after the results.", "values": {"band_gap_eV": 1.66, "gap_type": "between opposite spins", "valence_top_at": "zone-boundary point k = (0.5, 0.5, 0.5)", "conduction_bottom_at": "zone-boundary point k = (0.5, 0.5, 0.5)", "least_direct_gap_eV": 1.67, "least_direct_gap_at": "near k = (−0.09, 0.17, 0.46)", "sizes_of_the_largest_moments_within_atomic_spheres_μB": {"V": 2.33, "Ti": 0.68}}, "structure": {"cell": {"a": 8.48, "b": 8.491, "c": 8.504, "alpha": 60.74, "beta": 60.89, "gamma": 60.86}, "sites": [["Ti", "1a", 0, 0, 0], ["Ti", "1a", 0.2125, 0.2138, 0.2124], ["Ti", "1a", 0.7085, 0.7093, 0.7087], ["V", "1a", 0.3535, 0.3537, 0.3524], ["V", "1a", 0.4955, 0.4934, 0.4932], ["V", "1a", 0.8545, 0.8544, 0.8542], ["P", "1a", 0.1049, 0.8109, 0.4009], ["P", "1a", 0.3084, 0.6076, 0.8925], ["P", "1a", 0.4011, 0.1051, 0.8105], ["P", "1a", 0.6066, 0.8928, 0.3087], ["P", "1a", 0.8102, 0.401, 0.1034], ["P", "1a", 0.8927, 0.3095, 0.6066], ["O", "1a", 0.0343, 0.8645, 0.2394], ["O", "1a", 0.0871, 0.303, 0.4482], ["O", "1a", 0.1121, 0.7696, 0.9168], ["O", "1a", 0.1683, 0.9654, 0.3676], ["O", "1a", 0.2397, 0.0351, 0.8624], ["O", "1a", 0.2632, 0.616, 0.4068], ["O", "1a", 0.3018, 0.4489, 0.0876], ["O", "1a", 0.3422, 0.5482, 0.7364], ["O", "1a", 0.3682, 0.1678, 0.9648], ["O", "1a", 0.4081, 0.2636, 0.6151], ["O", "1a", 0.4481, 0.0874, 0.3021], ["O", "1a", 0.4682, 0.6795, 0.8425], ["O", "1a", 0.5463, 0.7358, 0.3423], ["O", "1a", 0.5967, 0.9427, 0.7886], ["O", "1a", 0.6155, 0.4066, 0.2601], ["O", "1a", 0.6788, 0.8417, 0.468], ["O", "1a", 0.7369, 0.3446, 0.5434], ["O", "1a", 0.7686, 0.9157, 0.1131], ["O", "1a", 0.7901, 0.5967, 0.9405], ["O", "1a", 0.8416, 0.4689, 0.6782], ["O", "1a", 0.8644, 0.2401, 0.0321], ["O", "1a", 0.9142, 0.1137, 0.7687], ["O", "1a", 0.9422, 0.7898, 0.5958], ["O", "1a", 0.9648, 0.368, 0.1669]], "relaxed_in": "r²SCAN+U (U = 1.4 eV on Ti and 1 eV on V)", "starting_structure": "a calculated one from the Materials Project"}, "ground_state": {"method": "r²SCAN+U", "program": "dft", "energy_above_hull_meV_per_atom": 10, "band_gap_eV": 0.78, "magnetic_order": "ferrimagnetic", "kind_of_order_is_decided_in_this_method": false}, "notes_on_the_results": {"notes": ["The valence top is in the majority spin, and the conduction bottom in the other.", "The remaining notes are on the crystal's structure and ground state.", "The crystal's structure is within 0.1 Å of space group R3.", "The crystal's relaxation began in space group R3 with 36 atoms in the primitive cell, and didn't keep that symmetry.", "The magnetic order is undecided, since the lowest states are too close to rank with confidence."]}, "run_times": {"this_property": ["HSE06 single point with band energies (36 atoms, 3×3×3 k-mesh, bands at 10 k-points, spin-polarised): 4.5 min on 32 vCPUs (AMD EPYC)."]}}